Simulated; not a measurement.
{"formula": "CaZrTi2O7", "space_group": "P-1", "property": "effective masses", "method": {"name": "r²SCAN without spin–orbit coupling or phonons, as the bare bands' conductivity masses, averaged over each edge's carriers at 300 K", "program": "The DFT code and BoltzTraP2 26.3.1"}, "notes": ["A carrier's mass is the harmonic mean over directions.", "The distance to the next band is the least at one k-point, among the states within 0.1 eV of the edge.", "Values are capped at 50 mₑ. A heavier mass is only rough, and the interpolation's noise can make it far too light.", "Coordinates of k are in the reciprocal axes of the conventional cell.", "The remaining notes are on the crystal's structure and ground state.", "In a wide-gap oxide of Ti, V, Nb, Ta, Mo or W, the gap in r²SCAN is typically 0 to 15% below the measured edge of absorption, by our tests."], "caution": "Some of these results are doubtful; see the notes after them.", "structure": {"cell": {"a": 7.208, "b": 7.234, "c": 11.358, "alpha": 81.01, "beta": 80.86, "gamma": 60.6}, "sites": [["Ca", "2i", -0.0001, 0.2545, 0.4901], ["Ca", "2i", 0.2524, -0.0005, 0.9997], ["Zr", "2i", 0.2555, 0.4982, 0.9751], ["Zr", "2i", 0.4981, 0.2566, 0.4733], ["Ti", "2i", 0.0828, 0.9789, 0.753], ["Ti", "2i", 0.1275, 0.3758, 0.7458], ["Ti", "2i", 0.3575, 0.1349, 0.2479], ["Ti", "2i", 0.3736, 0.6297, 0.2516], ["O", "2i", 0.0395, 0.3806, 0.9174], ["O", "2i", 0.0672, 0.7218, 0.2857], ["O", "2i", 0.0778, 0.3386, 0.2821], ["O", "2i", 0.1098, 0.8281, 0.9014], ["O", "2i", 0.1628, 0.894, 0.6037], ["O", "2i", 0.21, 0.3766, 0.5709], ["O", "2i", 0.2447, 0.9454, 0.222], ["O", "2i", 0.2986, 0.0561, 0.7778], ["O", "2i", 0.3396, 0.4256, 0.7915], ["O", "2i", 0.3778, 0.6183, 0.0824], ["O", "2i", 0.3803, 0.2037, 0.0737], ["O", "2i", 0.3791, 0.6245, 0.4206], ["O", "2i", 0.3827, 0.0356, 0.4158], ["O", "2i", 0.4441, 0.3357, 0.2905]], "relaxed_in": "r²SCAN", "starting_structure": "a calculated one from the Materials Project"}, "values": {"electron_mass_mₑ": 8.0, "electron_masses_by_direction_mₑ": {"at 8° from the normal to the bc plane": 4.7, "at 6° from b": 6.5, "normal to the ab plane": "over 50"}, "electron_density_of_states_mass_mₑ": 14, "effective_density_of_conduction_states_at_300_K_per_cm3": 1.4e+21, "conduction_bottom_at": "near k = (0.56, 0.22, 0.11)", "distance_to_the_next_conduction_band_eV": 0.0, "hole_mass_mₑ": 5.8, "hole_masses_by_direction_mₑ": {"at 7° from [011]": 4.5, "at 14° from the normal to the bc plane": 6.0, "at 23° from [01−1]": 7.7}, "hole_density_of_states_mass_mₑ": 5.8, "effective_density_of_valence_states_at_300_K_per_cm3": 3.5e+20, "valence_top_at": "zone-boundary point k = (0.5, 0.5, 0.5)", "distance_to_the_next_valence_band_eV": 0.01}, "ground_state": {"method": "r²SCAN", "program": "dft", "energy_above_hull_meV_per_atom": 0, "magnetic_order": "none"}, "notes_on_the_results": {"notes": ["Electrons, whose edge lies at a point near k = (0.56, 0.22, 0.11): 4.66 mₑ at 8° from the normal to the bc plane, 6.47 at 6° from b and 170 normal to the ab plane, with a harmonic mean of 8.00. Their density-of-states mass, with all bands and valleys, is 14.4 mₑ. At the edge's own wavevector, the next band lies 0.01 eV higher. Among the states within 0.1 eV of the edge, that vertical distance falls to zero."], "on_the_method": {"known_error": "We have no test on bands as narrow as its electrons' and holes', whose masses depend strongly on the functional, and whose real carriers often hop as small polarons."}}, "run_times": {"this_property": ["r²SCAN single point with band energies, 6 runs (44 atoms, 24 k-points): from 11 s (bands at 1 k-point) to 99 s (bands at 320 k-points) on 16 vCPUs (AMD EPYC), summing to 6.0 min.", "BoltzTraP2, band interpolation and Boltzmann transport (44 atoms, 20 bands, 431 irreducible k-points): 9 s on 4 vCPUs (AMD EPYC).", "Together these used 96 vCPU-minutes."]}}